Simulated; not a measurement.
{"material": "amorphous Al₁O₀.₆N₀.₆ on monolayer WSe₂", "family": "amorphous insulators on monolayer channels", "design": {"channel": "WSe2", "host": "Al", "guest": null, "share": 0.3, "nitrogen": 0.5}, "what": "one periodic stack of amorphous Al₁O₀.₆N₀.₆ and monolayer WSe₂, with two interfaces", "formula": "Al74W12H8N46O46Se24", "method": "A stack is periodic, with one perfect trigonal prismatic sheet of 12 formula units between the two faces of a film of the insulator. The film was melted and quenched alone by the learned potential PET-MAD, with every mass set to 25 u, and four hydrogens on each face, which extra anions balance (two H₂O in an oxide). Restraints kept it within 21 Å, the anions apart, and each hydrogen on an anion near its face. That potential, with D3's dispersion, laid the sheet on the film and set the stack's height. Then r²SCAN+rVV10 relaxed its atoms for up to about eight steps at Γ, and r²SCAN at one other k-point lined up the sheet and the film's middle by the potentials at their atoms. The insulator's edges are medians over 6 cells of the glass alone, which PET-MAD quenched and r²SCAN relaxed. They are from PBE0 with 1/ε∞ of exact exchange, in one snapshot of PET-MAD's zero-point and 300 K vibrations. The sheet is cut from the 2H crystal, as r²SCAN+rVV10 relaxes that. Its edges are the free sheet's in HSE06, each moved as spin–orbit coupling moves r²SCAN's. The code is our DFT code, but for the crystal, the spin–orbit shifts and the glass's ε∞, which are VASP's.", "check_against_measurements": {"summary": "This method failed its check, against 20 barriers for holes by photoemission on MoS₂ and WS₂ of one or more layers. A change of insulator was 1.31 eV off (root mean square), where 0.5 was allowed and predicting no change gives 1.28. The values were 1.0 eV off, and the worst, one each of TiO₂ and ZnO, 2.5 eV. Three changes of channel on silica were 0.95 eV off, against 0.57. Six conduction edges by internal photoemission were from 0.4 eV too low to 1.4 eV too high. These figures are from before hydrogen was tethered to the anions in the melt. The channel's gap, which the barrier for electrons subtracts, is unchecked, as are the density, the permittivity and the bonds.", "properties": {}}, "caveats": ["The barriers rest on the dipoles of the film's faces, which the potential and the assumed amount of hydrogen set, and the standard errors leave that out. The potential feels no long-range field, and nothing keeps a film unpolarised. So a stack's barriers are for the film's middle, between faces whose own can differ by 2 eV. An insulator that is grown on a sheet may meet it quite differently, and its screening of the sheet's gap isn't included.", "A stack has a gap if r²SCAN gives it over 0.3 eV at its one k-point. The others are averaged in, and the mean is unsound if they are the majority.", "By our own rule, a cell is partly crystallised if its cations' strongest Bragg peak is over half a perfect crystal's. Glassy ones have 0.15 to 0.4 of it, and some lie between.", "The hybrid's gaps of these glasses can miss those of real films by about 2 eV either way. Silica's is 9.9 eV against a measured 8.9 (Afanas'ev and Stesmans, 2000).", "The quick quench leaves defects in some films, such as molecules of water, or silicon with under four anions."], "this_stack": {"electron_barrier_ev": 0.948, "hole_barrier_ev": 1.979, "r2scan_gap_at_one_k_point_ev": 1.372}, "mean_of_all_stacks": {"electron_barrier_ev": 1.141, "hole_barrier_ev": 1.794, "percent_with_a_gap": 100.0}, "partly_crystallised": false, "strongest_bragg_peak_of_the_cations": 0.176, "closest_pair_across_without_hydrogen": {"atoms": "Se–Al", "angstrom": 2.97}, "hydrogens_on_no_anion": 0, "oxygens_with_two_or_more_hydrogens": 0, "quench_ps": 14.4, "structure_from_learned_potential": {"lattice_angstrom": [[11.424, 0.0, 0.0], [-5.712, 9.894, 0.0], [0.0, 0.0, 26.996]], "sites_fractional": [["W", 0.1799, 0.656, 0.0496], ["Se", 0.8462, 0.3221, 0.9895], ["Se", 0.8475, 0.3241, 0.1124], ["W", 0.3462, 0.989, 0.0502], ["Se", 0.013, 0.6558, 0.9882], ["Se", 0.0146, 0.6566, 0.1117], ["W", 0.1802, 0.1566, 0.0502], ["Se", 0.8468, 0.8226, 0.9885], ["Se", 0.8478, 0.8238, 0.112], ["W", 0.3473, 0.4891, 0.0502], ["Se", 0.0138, 0.1567, 0.9885], ["Se", 0.0115, 0.1564, 0.1105], ["W", 0.5157, 0.8232, 0.0492], ["Se", 0.1809, 0.4894, 0.9884], ["Se", 0.1804, 0.4907, 0.1115], ["W", 0.5136, 0.3233, 0.051], ["Se", 0.1801, 0.99, 0.9887], ["Se", 0.1796, 0.9896, 0.1117], ["W", 0.6816, 0.6566, 0.0508], ["Se", 0.3473, 0.3223, 0.9889], ["Se", 0.3465, 0.3231, 0.1122], ["W", 0.8456, 0.9889, 0.0499], ["Se", 0.516, 0.6545, 0.9889], ["Se", 0.5138, 0.6569, 0.1118], ["W", 0.6806, 0.1556, 0.051], ["Se", 0.3473, 0.8232, 0.9881], ["Se", 0.3487, 0.8221, 0.1102], ["W", 0.8474, 0.4902, 0.0507], ["Se", 0.5136, 0.1557, 0.9901], ["Se", 0.5128, 0.1556, 0.1122], ["W", 0.0134, 0.8225, 0.0502], ["Se", 0.6803, 0.4892, 0.9893], ["Se", 0.6811, 0.4901, 0.1127], ["W", 0.0137, 0.3239, 0.0502], ["Se", 0.6809, 0.9909, 0.9881], ["Se", 0.6796, 0.9883, 0.112], ["N", 0.7509, 0.1015, 0.3683], ["Al", 0.4151, 0.3924, 0.3189], ["O", 0.215, 0.7853, 0.2076], ["O", 0.7339, 0.317, 0.7344], ["O", 0.5873, 0.0639, 0.4581], ["O", 0.1492, 0.153, 0.2103], ["Al", 0.5755, 0.7281, 0.6606], ["Al", 0.8076, 0.6191, 0.6326], ["Al", 0.9282, 0.7004, 0.4407], ["Al", 0.8787, 0.2914, 0.3788], ["N", 0.186, 0.2768, 0.6824], ["N", 0.6597, 0.6454, 0.6276], ["O", 0.9299, 0.9985, 0.8439], ["N", 0.182, 0.6893, 0.8391], ["Al", 0.241, 0.1087, 0.7876], ["Al", 0.438, 0.5166, 0.3955], ["O", 0.456, 0.4654, 0.8625], ["Al", 0.7083, 0.4701, 0.3747], ["O", 0.9984, 0.1418, 0.5002], ["Al", 0.1542, 0.9291, 0.4403], ["Al", 0.407, 0.9429, 0.4803], ["Al", 0.9747, 0.0025, 0.4567], ["O", 0.685, 0.7113, 0.8374], ["Al", 0.3105, 0.5867, 0.6003], ["Al", 0.8053, 0.0584, 0.6462], ["Al", 0.5511, 0.8571, 0.7563], ["O", 0.0775, 0.7641, 0.4004], ["N", 0.7299, 0.1547, 0.6722], ["N", 0.1899, 0.8032, 0.7473], ["Al", 0.7658, 0.6412, 0.8054], ["O", 0.9546, 0.39, 0.5367], ["Al", 0.4374, 0.9113, 0.3095], ["Al", 0.2179, 0.8564, 0.8167], ["N", 0.9635, 0.9308, 0.5795], ["O", 0.4022, 0.2586, 0.2801], ["O", 0.5662, 0.0843, 0.3047], ["O", 0.9792, 0.603, 0.4805], ["N", 0.3179, 0.5783, 0.3685], ["O", 0.2247, 0.6883, 0.61], ["N", 0.9037, 0.9977, 0.6895], ["O", 0.1164, 0.1485, 0.775], ["O", 0.4604, 0.7268, 0.8875], ["N", 0.1685, 0.1073, 0.3135], ["N", 0.4764, 0.4354, 0.5707], ["Al", 0.3358, 0.1871, 0.4305], ["O", 0.1686, 0.0562, 0.6455], ["Al", 0.8683, 0.4869, 0.5277], ["Al", 0.1649, 0.4373, 0.3989], ["N", 0.5049, 0.9779, 0.7305], ["O", 0.3844, 0.9627, 0.6469], ["O", 0.8457, 0.2289, 0.4603], ["N", 0.7274, 0.9841, 0.5353], ["Al", 0.2645, 0.564, 0.3021], ["O", 0.9461, 0.2226, 0.7579], ["N", 0.1924, 0.4085, 0.5821], ["O", 0.4598, 0.8994, 0.3734], ["N", 0.8745, 0.9041, 0.3374], ["Al", 0.3131, 0.348, 0.5371], ["Al", 0.9637, 0.8745, 0.8271], ["N", 0.7654, 0.6473, 0.4125], ["N", 0.6697, 0.1819, 0.8132], ["O", 0.9256, 0.7003, 0.8435], ["Al", 0.4961, 0.4682, 0.6388], ["Al", 0.1245, 0.5988, 0.4543], ["O", 0.0212, 0.8071, 0.2761], ["Al", 0.0656, 0.6971, 0.6125], ["Al", 0.7476, 0.8655, 0.2872], ["Al", 0.5079, 0.1267, 0.8382], ["N", 0.9528, 0.1734, 0.6057], ["N", 0.2841, 0.4166, 0.2832], ["Al", 0.6919, 0.128, 0.7505], ["Al", 0.3136, 0.868, 0.5904], ["Al", 0.7937, 0.8839, 0.7402], ["Al", 0.0429, 0.3932, 0.7839], ["O", 0.4451, 0.9259, 0.5472], ["N", 0.6621, 0.4587, 0.7904], ["N", 0.0486, 0.3217, 0.8436], ["O", 0.2934, 0.9309, 0.2976], ["O", 0.9474, 0.4817, 0.7899], ["Al", 0.336, 0.1059, 0.3164], ["Al", 0.7677, 0.9513, 0.3754], ["N", 0.7858, 0.9211, 0.4413], ["O", 0.5436, 0.2663, 0.8828], ["Al", 0.2319, 0.2439, 0.262], ["Al", 0.3698, 0.776, 0.8533], ["Al", 0.5338, 0.6366, 0.8678], ["N", 0.3249, 0.3288, 0.3862], ["N", 0.7032, 0.3063, 0.3945], ["N", 0.9906, 0.8525, 0.4795], ["Al", 0.5694, 0.4197, 0.514], ["Al", 0.7416, 0.1256, 0.3001], ["Al", 0.7649, 0.3657, 0.8039], ["N", 0.4028, 0.7489, 0.2751], ["Al", 0.5783, 0.6231, 0.5628], ["Al", 0.985, 0.9245, 0.6481], ["N", 0.9779, 0.7548, 0.6632], ["O", 0.0444, 0.2667, 0.3812], ["Al", 0.2316, 0.6654, 0.7696], ["N", 0.6143, 0.8955, 0.6335], ["N", 0.3117, 0.7488, 0.4608], ["N", 0.6964, 0.3722, 0.5072], ["O", 0.6656, 0.6211, 0.5096], ["O", 0.741, 0.0001, 0.2626], ["Al", 0.9955, 0.5889, 0.8453], ["Al", 0.0343, 0.1629, 0.7196], ["N", 0.5708, 0.5117, 0.3512], ["N", 0.9035, 0.6203, 0.5755], ["Al", 0.0307, 0.617, 0.3585], ["Al", 0.0124, 0.3109, 0.4901], ["Al", 0.2639, 0.4591, 0.6986], ["Al", 0.6994, 0.2607, 0.4604], ["Al", 0.8561, 0.6493, 0.2711], ["O", 0.4072, 0.7471, 0.7904], ["Al", 0.0061, 0.3581, 0.5938], ["N", 0.401, 0.5709, 0.6572], ["N", 0.1831, 0.5046, 0.7441], ["O", 0.8763, 0.539, 0.2326], ["O", 0.42, 0.1349, 0.3747], ["Al", 0.8085, 0.3435, 0.6729], ["Al", 0.6848, 0.7228, 0.4541], ["Al", 0.9801, 0.796, 0.5434], ["O", 0.619, 0.7626, 0.7241], ["Al", 0.5149, 0.3694, 0.8362], ["N", 0.8861, 0.7935, 0.7639], ["Al", 0.5781, 0.1144, 0.3758], ["O", 0.6307, 0.7961, 0.3434], ["N", 0.4714, 0.3406, 0.6862], ["N", 0.8499, 0.4412, 0.8754], ["O", 0.2887, 0.0746, 0.7289], ["Al", 0.1502, 0.1924, 0.3709], ["O", 0.1468, 0.9583, 0.8235], ["Al", 0.57, 0.8778, 0.5646], ["Al", 0.5581, 0.0051, 0.6642], ["Al", 0.7354, 0.0398, 0.4714], ["Al", 0.139, 0.2447, 0.6148], ["N", 0.0288, 0.4861, 0.3988], ["O", 0.9618, 0.432, 0.6413], ["N", 0.3188, 0.0318, 0.4673], ["O", 0.8675, 0.3051, 0.303], ["Al", 0.0285, 0.942, 0.3106], ["Al", 0.4118, 0.7419, 0.4022], ["O", 0.4009, 0.201, 0.8135], ["N", 0.8575, 0.5586, 0.3307], ["O", 0.4031, 0.3245, 0.4838], ["N", 0.1847, 0.4628, 0.4714], ["Al", 0.9007, 0.045, 0.5543], ["Al", 0.015, 0.7707, 0.7283], ["O", 0.7233, 0.9812, 0.7679], ["Al", 0.3364, 0.95, 0.7129], ["N", 0.501, 0.6609, 0.4416], ["N", 0.1302, 0.0713, 0.4193], ["O", 0.3863, 0.9468, 0.8438], ["Al", 0.993, 0.157, 0.8193], ["O", 0.7377, 0.7062, 0.2741], ["N", 0.4527, 0.6835, 0.5534], ["O", 0.7496, 0.4692, 0.669], ["Al", 0.3662, 0.6314, 0.489], ["Al", 0.9234, 0.4725, 0.2821], ["Al", 0.1595, 0.7749, 0.2677], ["Al", 0.7146, 0.691, 0.3484], ["Al", 0.2992, 0.1975, 0.6842], ["N", 0.159, 0.8614, 0.5726], ["O", 0.2173, 0.1908, 0.567], ["Al", 0.1595, 0.0208, 0.5792], ["Al", 0.629, 0.3951, 0.721], ["N", 0.1156, 0.6084, 0.2982], ["H", 0.4887, 0.7431, 0.2745], ["H", 0.1209, 0.1921, 0.1849], ["H", 0.379, 0.7539, 0.2389], ["H", 0.2394, 0.8682, 0.1906], ["H", 0.8092, 0.4623, 0.9053], ["H", 0.1099, 0.365, 0.873], ["H", 0.8708, 0.3677, 0.8859], ["H", 0.6225, 0.2984, 0.9034]]}, "structure_after_r2scan": {"lattice_angstrom": [[11.424, 0.0, 0.0], [-5.712, 9.894, 0.0], [0.0, 0.0, 26.996]], "sites_fractional": [["W", 0.1903, 0.6195, 0.0458], ["Se", 0.8563, 0.2856, 0.9842], ["Se", 0.858, 0.2862, 0.1078], ["W", 0.3558, 0.9522, 0.0465], ["Se", 0.0241, 0.62, 0.9841], ["Se", 0.0242, 0.6197, 0.1084], ["W", 0.1907, 0.1206, 0.0453], ["Se", 0.8582, 0.7861, 0.9834], ["Se", 0.8573, 0.7872, 0.1077], ["W", 0.3571, 0.4519, 0.045], ["Se", 0.0237, 0.1199, 0.9829], ["Se", 0.0216, 0.1185, 0.1059], ["W", 0.5242, 0.7873, 0.0447], ["Se", 0.1908, 0.4538, 0.9832], ["Se", 0.1909, 0.4522, 0.1073], ["W", 0.5226, 0.2859, 0.046], ["Se", 0.1903, 0.9527, 0.9839], ["Se", 0.1893, 0.9545, 0.1077], ["W", 0.692, 0.6204, 0.0459], ["Se", 0.3571, 0.2856, 0.9832], ["Se", 0.3565, 0.2865, 0.1077], ["W", 0.8558, 0.9521, 0.0447], ["Se", 0.5263, 0.62, 0.9836], ["Se", 0.5236, 0.6199, 0.1068], ["W", 0.6908, 0.1186, 0.046], ["Se", 0.3553, 0.7875, 0.9842], ["Se", 0.3582, 0.7854, 0.1075], ["W", 0.8578, 0.4532, 0.0462], ["Se", 0.523, 0.1175, 0.985], ["Se", 0.5238, 0.1195, 0.108], ["W", 0.0237, 0.7861, 0.046], ["Se", 0.6904, 0.4529, 0.985], ["Se", 0.6905, 0.4531, 0.1081], ["W", 0.024, 0.2868, 0.0451], ["Se", 0.6902, 0.9537, 0.9827], ["Se", 0.6902, 0.9515, 0.1074], ["N", 0.7515, 0.1134, 0.3677], ["Al", 0.4169, 0.4039, 0.3182], ["O", 0.219, 0.7962, 0.2062], ["O", 0.7263, 0.3199, 0.7362], ["O", 0.5871, 0.0728, 0.4601], ["O", 0.1634, 0.1823, 0.2051], ["Al", 0.5722, 0.7347, 0.6618], ["Al", 0.8041, 0.6246, 0.6342], ["Al", 0.9275, 0.7112, 0.4411], ["Al", 0.8783, 0.3035, 0.3784], ["N", 0.1824, 0.2819, 0.6835], ["N", 0.6572, 0.6529, 0.6291], ["O", 0.9259, 0.003, 0.8454], ["N", 0.179, 0.6916, 0.8408], ["Al", 0.2355, 0.1116, 0.7896], ["Al", 0.4376, 0.528, 0.3946], ["O", 0.4502, 0.4682, 0.8642], ["Al", 0.7085, 0.4818, 0.3745], ["O", 0.9967, 0.1515, 0.5011], ["Al", 0.1542, 0.9409, 0.4406], ["Al", 0.4059, 0.9541, 0.4808], ["Al", 0.9735, 0.013, 0.4564], ["O", 0.6875, 0.7126, 0.8449], ["Al", 0.3073, 0.5931, 0.601], ["Al", 0.8009, 0.0636, 0.6475], ["Al", 0.5468, 0.8613, 0.758], ["O", 0.0766, 0.7757, 0.4006], ["N", 0.7247, 0.1589, 0.6744], ["N", 0.1849, 0.807, 0.7496], ["Al", 0.762, 0.6438, 0.8088], ["O", 0.9522, 0.3984, 0.5382], ["Al", 0.4365, 0.9217, 0.3094], ["Al", 0.2131, 0.8593, 0.8195], ["N", 0.9624, 0.9394, 0.5808], ["O", 0.402, 0.2684, 0.2793], ["O", 0.5678, 0.0934, 0.3035], ["O", 0.9781, 0.6137, 0.4816], ["N", 0.3158, 0.5891, 0.3688], ["O", 0.2213, 0.695, 0.6107], ["N", 0.8999, 0.0025, 0.6909], ["O", 0.1123, 0.1532, 0.7763], ["O", 0.4605, 0.7319, 0.8893], ["N", 0.1668, 0.1189, 0.3124], ["N", 0.4758, 0.4434, 0.5723], ["Al", 0.3351, 0.1983, 0.43], ["O", 0.1661, 0.0594, 0.6477], ["Al", 0.8667, 0.4961, 0.5285], ["Al", 0.1626, 0.4495, 0.3991], ["N", 0.4995, 0.9808, 0.7316], ["O", 0.3795, 0.9667, 0.6484], ["O", 0.8441, 0.2384, 0.4612], ["N", 0.7257, 0.9905, 0.5363], ["Al", 0.2649, 0.5742, 0.3019], ["O", 0.9428, 0.2278, 0.7589], ["N", 0.1891, 0.4145, 0.5832], ["O", 0.4586, 0.9099, 0.3734], ["N", 0.8742, 0.9109, 0.3384], ["Al", 0.3126, 0.3533, 0.5394], ["Al", 0.9579, 0.877, 0.8298], ["N", 0.7646, 0.6573, 0.4129], ["N", 0.6636, 0.1841, 0.8146], ["O", 0.9247, 0.7034, 0.8451], ["Al", 0.4936, 0.4752, 0.6404], ["Al", 0.1224, 0.6093, 0.4546], ["O", 0.0228, 0.8184, 0.2759], ["Al", 0.0629, 0.7064, 0.6135], ["Al", 0.7506, 0.8773, 0.2868], ["Al", 0.5029, 0.1292, 0.8408], ["N", 0.9486, 0.18, 0.607], ["N", 0.2858, 0.4279, 0.2831], ["Al", 0.6842, 0.1311, 0.7516], ["Al", 0.3106, 0.8751, 0.591], ["Al", 0.7896, 0.8883, 0.7418], ["Al", 0.0385, 0.3978, 0.7845], ["O", 0.4427, 0.9341, 0.5482], ["N", 0.6574, 0.4619, 0.7928], ["N", 0.044, 0.3269, 0.8444], ["O", 0.2937, 0.9423, 0.2963], ["O", 0.9427, 0.4861, 0.7902], ["Al", 0.3343, 0.1162, 0.3156], ["Al", 0.767, 0.9621, 0.3754], ["N", 0.7843, 0.9311, 0.4415], ["O", 0.5381, 0.2693, 0.8844], ["Al", 0.2354, 0.2568, 0.261], ["Al", 0.3666, 0.7785, 0.8557], ["Al", 0.5334, 0.6387, 0.8737], ["N", 0.3273, 0.3393, 0.386], ["N", 0.7016, 0.3166, 0.3947], ["N", 0.9906, 0.8641, 0.4801], ["Al", 0.5683, 0.4298, 0.5145], ["Al", 0.7441, 0.1372, 0.2994], ["Al", 0.7603, 0.3682, 0.8058], ["N", 0.4063, 0.7598, 0.2764], ["Al", 0.576, 0.631, 0.5641], ["Al", 0.9819, 0.93, 0.6494], ["N", 0.9743, 0.7606, 0.6652], ["O", 0.0454, 0.2795, 0.3808], ["Al", 0.2284, 0.6703, 0.7716], ["N", 0.6114, 0.9019, 0.6345], ["N", 0.3101, 0.7593, 0.4615], ["N", 0.6944, 0.3806, 0.5078], ["O", 0.6619, 0.6294, 0.5104], ["O", 0.7509, 0.0154, 0.262], ["Al", 0.9925, 0.5903, 0.8467], ["Al", 0.0305, 0.1681, 0.7208], ["N", 0.5719, 0.5248, 0.3504], ["N", 0.9007, 0.6288, 0.5768], ["Al", 0.0305, 0.6288, 0.3579], ["Al", 0.0109, 0.3212, 0.4908], ["Al", 0.2621, 0.4646, 0.7], ["Al", 0.6971, 0.2688, 0.4604], ["Al", 0.8567, 0.6611, 0.2704], ["O", 0.4034, 0.7529, 0.7923], ["Al", 0.0024, 0.3651, 0.5952], ["N", 0.3975, 0.5774, 0.658], ["N", 0.1815, 0.5098, 0.7458], ["O", 0.8784, 0.5516, 0.2318], ["O", 0.4195, 0.1442, 0.3734], ["Al", 0.8027, 0.3477, 0.6749], ["Al", 0.6828, 0.7314, 0.4542], ["Al", 0.9777, 0.8046, 0.5439], ["O", 0.6144, 0.7668, 0.7256], ["Al", 0.5082, 0.3716, 0.8382], ["N", 0.8798, 0.7966, 0.7663], ["Al", 0.5783, 0.1265, 0.3741], ["O", 0.6319, 0.8092, 0.3422], ["N", 0.4663, 0.3478, 0.6886], ["N", 0.8467, 0.4406, 0.8758], ["O", 0.2849, 0.0791, 0.7308], ["Al", 0.1512, 0.2055, 0.3704], ["O", 0.1412, 0.961, 0.8252], ["Al", 0.5671, 0.8854, 0.5653], ["Al", 0.5532, 0.0098, 0.6654], ["Al", 0.7347, 0.0493, 0.4726], ["Al", 0.1345, 0.2514, 0.616], ["N", 0.0261, 0.4975, 0.3988], ["O", 0.9562, 0.4346, 0.6437], ["N", 0.3189, 0.0443, 0.4675], ["O", 0.8666, 0.3171, 0.3028], ["Al", 0.0298, 0.9508, 0.3122], ["Al", 0.4093, 0.7526, 0.4026], ["O", 0.3955, 0.2031, 0.8154], ["N", 0.8577, 0.5698, 0.3299], ["O", 0.4003, 0.3344, 0.4853], ["N", 0.181, 0.4749, 0.4717], ["Al", 0.8994, 0.053, 0.5552], ["Al", 0.0097, 0.7741, 0.7307], ["O", 0.7188, 0.9854, 0.7692], ["Al", 0.3305, 0.9531, 0.7147], ["N", 0.4992, 0.6709, 0.4416], ["N", 0.1293, 0.0821, 0.4188], ["O", 0.381, 0.9497, 0.8469], ["Al", 0.9878, 0.1613, 0.8206], ["O", 0.7396, 0.719, 0.2729], ["N", 0.4497, 0.6905, 0.5542], ["O", 0.7456, 0.4753, 0.6713], ["Al", 0.3637, 0.6399, 0.4891], ["Al", 0.9234, 0.4843, 0.2816], ["Al", 0.1602, 0.7852, 0.2661], ["Al", 0.717, 0.7042, 0.3482], ["Al", 0.2947, 0.2018, 0.6859], ["N", 0.1554, 0.8679, 0.5737], ["O", 0.2161, 0.1976, 0.5698], ["Al", 0.1573, 0.0274, 0.5812], ["Al", 0.6243, 0.4006, 0.7233], ["N", 0.1156, 0.6193, 0.2977], ["H", 0.4916, 0.7541, 0.2818], ["H", 0.0857, 0.188, 0.1952], ["H", 0.3934, 0.7637, 0.2391], ["H", 0.2604, 0.8851, 0.1918], ["H", 0.8027, 0.458, 0.9054], ["H", 0.1039, 0.3699, 0.8742], ["H", 0.8675, 0.3664, 0.8857], ["H", 0.6097, 0.3018, 0.9084]]}, "definitions": "The barrier for holes is the channel's valence edge less the insulator's, and that for electrons is the insulator's conduction edge less the channel's. By our own rule, the glass's valence edge passes over one filled level for every 20 anions, which in oxides usually puts it 0.2 to 0.7 eV under the highest, and with nitrogen can put it further. Its conduction edge passes over up to as many empty levels that are spread over fewer than ten atoms.", "run_times": ["r²SCAN and HSE06 on the channel in our DFT code, 2 runs (3 to 12 atoms): 24 to 45 s each on 16 vCPUs (AMD EPYC, Intel Xeon).", "melt, quench and vibrations of the glass with PET-MAD, 6 runs (132 atoms): 2,852 to 2,933 s each on 4 vCPUs (AMD EPYC).", "r²SCAN relaxation of the glass in our DFT code, 6 runs (132 atoms): 133 to 817 s each on 16 vCPUs (AMD EPYC, Intel Xeon).", "levels of the glass in our DFT code, once with HSE06 and twice with dielectric-dependent PBE0, 6 runs (132 atoms): 118 to 254 s each on 16 vCPUs (AMD EPYC, Intel Xeon).", "melt and quench of the film with PET-MAD, 16 runs (174 atoms): 2,752 to 4,100 s each on 4 vCPUs (AMD EPYC).", "relaxation of the sheet on the film with PET-MAD and D3, 16 runs (210 atoms): 309 to 1,472 s each on 4 vCPUs (AMD EPYC, Intel Xeon).", "r²SCAN+rVV10 relaxation of the stack in our DFT code, 16 runs (210 atoms): 64 to 132 s each on 16 vCPUs (AMD EPYC, Intel Xeon)."]}